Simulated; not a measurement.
{"property": "the formation energy and dipole of a step, from a vicinal face", "crystal": "NiAl, in the B2 structure", "terrace": "Al-ended (100)", "step": "the step along [010]", "vicinal_face": "(201)", "PBEsol_sizes_ang": {"terraces' width": 5.73, "step's period": 2.86, "step's height": 2.86}, "series": ["The step along [010] on Al-ended NiAl(100), by the terraces' width", "The step along [010] between Al-ended (100) terraces, on the (201) faces of B2 crystals, by the crystal"], "method": "Plane-wave PAW DFT in VASP 6.6.1, in r²SCAN+rVV10, PBEsol, RPBE and LDA, with the datasets Al and Ni (made for PBE), a cutoff of 400 eV and 0.3 eV of first-order Methfessel–Paxton smearing, from which the energies are extrapolated to none. In rVV10, b is 11.95. PBEsol relaxed the atoms, keeping their symmetry, until no force passed 0.009 eV/Å, with rough real-space projectors and 40 k-points in the whole zone. Each method's energy is a single point on that structure, stretched to the method's own bulk lattice, on 216 k-points in PBEsol and as dense a mesh in the others. Each slab's energy includes a small correction for the truncation of its Ewald sum. The runs have no spin. There is no spin–orbit, zero-point or thermal term. No reconstruction was tried, though some real faces and edges have one.", "definitions": "A vicinal face is a regular staircase of terraces and steps, each one layer high. The step's energy is the face's energy less that of its terraces, for each period or length of step, so it includes the steps' interaction at this spacing. The terraces' part is read from a straight line through the energies of relaxed flat slabs of 3 to 9 layers, whose single points have 1600 k-points, at as many Ni atoms for the area projected on the terrace. That fit, and the mean that gives the terrace's work function, weight the thicker slabs more. The edge can end at different rows of atoms, and 2 such endings are given, from the lowest in PBEsol up. Each is the one that lacks fewest neighbours for its composition, of those in which each of the layer's planes ends in a whole row. Compositions that are off by 1.5 atoms or more in each period weren't tried, nor edges with a singly bonded atom. No edge with partly filled rows or swapped atoms was tried. An edge with more or less Al has an energy that depends on the chemical potentials. It's given midway between the limits that the pure elements set at 0 K, and at each limit, though other compounds may narrow that range. This terrace's planes have each element in turn, and a layer is one of each. Its surface energy is given at the midway potentials too, where its other ending may be the lower. The dipole is the fall in the work function from the flat terrace's, times the face's area for each period of step and the vacuum's permittivity, and is positive with its positive end outward. Each slab was cut from the bulk crystal with a centre of inversion, so that its two faces are alike, and no atom is held. Lengths are in Å, and atoms are listed from the outermost in. Neighbours are those within 2.98 Å as cut. An atom's move and the mean change in its distances to them are from the slab as cut. Its d centre is the mean energy of its filled d states, relative to the Fermi level.", "known_errors": "This method missed our check against 13 measured step energies, some of which are free energies at high temperature. r²SCAN+rVV10's median error was 17% (PBEsol 11%, LDA 14%, RPBE 41%), within our mark of 20%, but only 61% of clearly different pairs came in the right order, where we asked for 80%. Its eight values on Cu, Ag, Pt and Pb were all within 20%, and two on TiN(100) within 31%. On Nb(110) it was five times the measured value, whose surface probably held oxygen. Its dipoles were 28% under the measured one on Cu(111), and 76% under on Pt(111). In PBEsol tests, steps' energies on Cu(111), Cu(100), Ru(0001), Mo(110) and Ir(111) stayed within ±1.5% in slabs 16 to 24 Å thick. Al's were up to 17% higher at 18 Å than at 24 Å with a denser k-mesh and wider smearing, and their dipoles were up to 3.5 times as large, or of the other sign. From 24 to 36 Å, four of Al's then stayed within ±3%, though their dipoles still moved by 10 to 28%. One on Ir(110) varied by ±9% from 18 to 30 Å, one on Pb(100) by ±10% from 18 to 24 Å, and one on Pb(111) by ±13% from 18 to 36 Å. On wide terraces of Cu and Ag, a k-mesh 1.7 times as dense each way moved them by 1 to 3%. Relaxing in each method moved those on Cu, Ru, Mo and TiN(100) by at most 0.5%. None of 13 steps found a lower structure when shaken in a cell twice as long.", "endings": [{"ending": "the first, in which the atom with fewest neighbours is Al, with 8, and each period has 0.5 fewer Al atoms than the crystal and its terraces would have", "step_energy_meV_per_period": {"r²SCAN+rVV10": 105, "PBEsol": 75, "RPBE": -40, "LDA": 92}, "step_energy_meV_per_ang": {"r²SCAN+rVV10": 36.7, "PBEsol": 26.2, "RPBE": -13.6, "LDA": 32.4}, "agreement": "The methods disagree on its sign.", "step_energy_at_the_Ni-rich_limit_meV_per_period": {"r²SCAN+rVV10": -240, "PBEsol": -265, "RPBE": -362, "LDA": -263}, "step_energy_at_the_Al-rich_limit_meV_per_period": {"r²SCAN+rVV10": 449, "PBEsol": 415, "RPBE": 282, "LDA": 447}, "changes_in_PBEsol's_energy_per_period_in_numerical_checks": {"a slab about 13 Å thick in place of 18": "-8 meV (11%)", "a k-mesh about 1.25 times as coarse each way": "-2 meV (3%)", "the two flat slabs of the nearest thicknesses in place of the line through all": "+0 meV (0%)"}, "trial_with_spin": "In r²SCAN+rVV10, on the relaxation's k-mesh and begun with 1 μB on each transition-metal atom, the thinner slab kept no moment over 0.05 μB.", "vicinal_face's_surface_energy_J_per_m2": {"r²SCAN+rVV10": 2.206, "PBEsol": 2.012, "RPBE": 1.658, "LDA": 2.073}, "vicinal_face's_work_function_eV": {"r²SCAN+rVV10": 4.44, "PBEsol": 4.37, "RPBE": 4.23, "LDA": 4.51}, "step_dipole_debye_per_period": {"r²SCAN+rVV10": -0.181, "PBEsol": -0.164, "RPBE": -0.165, "LDA": -0.168}, "change_in_PBEsol's_dipole_on_the_thinner_slab": "-0.009 debye (5%)", "in_PBEsol": {"missing_neighbours_per_period_beyond_the_terraces'": 2.0, "fall_in_the_step's_energy_by_relaxation_meV_per_period": 94, "slab": {"face": "(201)", "atoms": {"Al": 13, "Ni": 12}, "thickness_in_the_terrace's_layers": 6.0, "cell_ang": [[2.863, 0.0, 0.0], [0.0, 6.402, 0.0], [0.0, 0.0, 27.4]], "upper_face's_atoms_that_lack_neighbours": ["Al at 1.43 5.89 21.32; 8 neighbours; moved by +0.00 +0.13 -0.06; bonds -1.3%", "Ni at 0.00 1.24 20.61; 10 neighbours; moved by +0.00 -0.04 -0.13; bonds -2.4%; d centre -2.12 eV", "Al at 1.43 3.16 20.22; 11 neighbours; moved by +0.00 -0.04 +0.11; bonds +0.7%", "Ni at 0.00 5.05 19.52; 13 neighbours; moved by +0.00 -0.07 +0.06; bonds +0.2%; d centre -2.36 eV"]}}}, {"ending": "the second, in which the atom with fewest neighbours is Al, with 6, and each period has 0.5 more Al atoms than the crystal and its terraces would have", "step_energy_meV_per_period": {"r²SCAN+rVV10": 726, "PBEsol": 698, "RPBE": 623, "LDA": 698}, "step_energy_meV_per_ang": {"r²SCAN+rVV10": 254.0, "PBEsol": 243.9, "RPBE": 213.6, "LDA": 246.1}, "agreement": "The methods agree on its sign, and their range is 15% of their mean.", "step_energy_at_the_Ni-rich_limit_meV_per_period": {"r²SCAN+rVV10": 1070, "PBEsol": 1038, "RPBE": 945, "LDA": 1053}, "step_energy_at_the_Al-rich_limit_meV_per_period": {"r²SCAN+rVV10": 381, "PBEsol": 359, "RPBE": 301, "LDA": 343}, "changes_in_PBEsol's_energy_per_period_in_numerical_checks": {"a slab about 13 Å thick in place of 18": "-11 meV (2%)", "a k-mesh about 1.25 times as coarse each way": "-2 meV (0%)", "the two flat slabs of the nearest thicknesses in place of the line through all": "-1 meV (0%)"}, "trial_with_spin": "In r²SCAN+rVV10, on the relaxation's k-mesh and begun with 1 μB on each transition-metal atom, the thinner slab kept no moment over 0.05 μB.", "vicinal_face's_surface_energy_J_per_m2": {"r²SCAN+rVV10": 2.751, "PBEsol": 2.557, "RPBE": 2.216, "LDA": 2.613}, "vicinal_face's_work_function_eV": {"r²SCAN+rVV10": 4.54, "PBEsol": 4.44, "RPBE": 4.33, "LDA": 4.56}, "step_dipole_debye_per_period": {"r²SCAN+rVV10": -0.231, "PBEsol": -0.197, "RPBE": -0.213, "LDA": -0.191}, "change_in_PBEsol's_dipole_on_the_thinner_slab": "+0.005 debye (2%)", "in_PBEsol": {"missing_neighbours_per_period_beyond_the_terraces'": 6.0, "fall_in_the_step's_energy_by_relaxation_meV_per_period": 19, "slab": {"face": "(201)", "atoms": {"Al": 14, "Ni": 11}, "thickness_in_the_terrace's_layers": 5.5, "cell_ang": [[2.863, 0.0, 0.0], [0.0, 6.402, 0.0], [0.0, 0.0, 28.6]], "upper_face's_atoms_that_lack_neighbours": ["Al at 1.43 0.89 22.57; 6 neighbours; moved by +0.00 +0.25 -0.05; bonds +0.8%", "Al at 1.43 4.39 21.35; 9 neighbours; moved by +0.00 -0.09 +0.00; bonds +0.9%", "Ni at 0.00 -0.08 20.79; 12 neighbours; moved by +0.00 -0.08 +0.09; bonds +1.0%; d centre -2.31 eV", "Al at 1.43 1.89 20.06; 12 neighbours; moved by +0.00 -0.03 +0.00; bonds -0.1%", "Ni at 0.00 3.83 19.40; 13 neighbours; moved by +0.00 -0.01 -0.02; bonds -0.1%; d centre -2.33 eV"]}}}], "terrace's_surface_energy_J_per_m2": {"r²SCAN+rVV10": 2.364, "PBEsol": 2.176, "RPBE": 1.891, "LDA": 2.227}, "terrace's_work_function_eV": {"r²SCAN+rVV10": 4.06, "PBEsol": 4.04, "RPBE": 3.91, "LDA": 4.16}, "crystal's_formation_energy_eV_per_formula_unit": {"r²SCAN+rVV10": -1.38, "PBEsol": -1.36, "RPBE": -1.29, "LDA": -1.42}, "bulk_lattices_ang": {"r²SCAN+rVV10": {"a": 2.857}, "PBEsol": {"a": 2.863}, "RPBE": {"a": 2.916}, "LDA": {"a": 2.837}}, "doubts": ["Some of these results are doubtful; see the notes after them."], "notes_on_the_results": {"doubts": ["Of the first ending: A numerical check moves PBEsol's 75 meV by 8 meV, so the values may be off by about as much.", "The energy is negative in RPBE, by which the unreconstructed terrace may be unstable against forming steps."]}, "run_times": ["r²SCAN+rVV10 fit of a bulk lattice, in VASP, 3 runs (1 to 2 atoms): 113 to 470 s each on 16 vCPUs (AMD EPYC).", "PBEsol fit of a bulk lattice, in VASP, 3 runs (1 to 2 atoms): 15 to 123 s each on 16 vCPUs (AMD EPYC).", "RPBE fit of a bulk lattice, in VASP, 3 runs (1 to 2 atoms): 18 to 62 s each on 16 vCPUs (AMD EPYC, Intel Xeon).", "LDA fit of a bulk lattice, in VASP, 3 runs (1 to 2 atoms): 18 to 122 s each on 16 vCPUs (AMD EPYC).", "PBEsol relaxation of a slab, in VASP, 11 runs (7 to 25 atoms): 84 to 650 s each on 16 vCPUs (AMD EPYC, Intel Xeon).", "r²SCAN+rVV10 single point of a slab, in VASP, 11 runs (7 to 25 atoms): 203 to 1,929 s each on 16 vCPUs (AMD EPYC, Intel Xeon).", "PBEsol single point of a slab, in VASP, 13 runs (7 to 25 atoms): 94 to 807 s each on 16 vCPUs (AMD EPYC, Intel Xeon).", "RPBE single point of a slab, in VASP, 9 runs (7 to 25 atoms): 76 to 851 s each on 16 vCPUs (AMD EPYC).", "LDA single point of a slab, in VASP, 9 runs (7 to 25 atoms): 82 to 6,481 s each on 16 vCPUs (AMD EPYC, Intel Xeon)."]}